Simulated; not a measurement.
{"formula": "Mg3Pd3Au2", "space_group": "Pmmm", "property": "electric field gradients and quadrupole couplings", "method": {"name": "r²SCAN", "program": "our DFT code", "known_error": "These runs use's own PAW data, which differ from the ground state's."}, "notes": ["The gradients are for atoms at rest. Vzz is the tensor's principal value of largest size. A coupling is the size of eQVzz/h, for the isotope's tabulated quadrupole moment Q (Stone, IAEA, INDC(NDS)-0833, 2021). A site's number counts its element's sites in the structure's order.", "Spin–orbit coupling is left out, which can move the gradients at and beside Au. In our tests it moved some heavy elements' by next to nothing, and Bi's in Bi₂Se₃ by over half."], "caution": "Some of these results are doubtful; see the notes after them.", "values": {"sites": {"Mg1": {"Vzz_1e21_V_per_m2": -0.96, "asymmetry": 0.11, "isotope": "25Mg", "quadrupole_coupling_size_MHz": 4.62, "highest_NQR_line_MHz": 1.38}, "Mg2": {"Vzz_1e21_V_per_m2": 0.26, "asymmetry": 0.32, "isotope": "25Mg", "quadrupole_coupling_size_MHz": 1.26, "highest_NQR_line_MHz": 0.37}, "Pd1": {"Vzz_1e21_V_per_m2": -5.44, "asymmetry": 0.94, "isotope": "105Pd", "quadrupole_coupling_size_MHz": 86.9, "highest_NQR_line_MHz": 23.2}, "Pd2": {"Vzz_1e21_V_per_m2": 6.62, "asymmetry": 0.01, "isotope": "105Pd", "quadrupole_coupling_size_MHz": 106, "highest_NQR_line_MHz": 31.7}, "Pd3": {"Vzz_1e21_V_per_m2": -6.56, "asymmetry": 0.94, "isotope": "105Pd", "quadrupole_coupling_size_MHz": 105, "highest_NQR_line_MHz": 28.0}, "Au": {"Vzz_1e21_V_per_m2": 12.6, "asymmetry": 0.89, "Vzz_axis": "along a", "isotope": "197Au", "quadrupole_coupling_size_MHz": 167, "highest_NQR_line_MHz": 93.7}}}, "structure": {"cell": {"a": 3.901, "b": 4.106, "c": 8.063}, "sites": [["Mg", "1a", 0, 0, 0], ["Mg", "2r", 0, 0.5, 0.2738], ["Pd", "1c", 0, 0, 0.5], ["Pd", "1f", 0.5, 0.5, 0], ["Pd", "1h", 0.5, 0.5, 0.5], ["Au", "2s", 0.5, 0, 0.2495]], "relaxed_in": "r²SCAN", "starting_structure": "a calculated one from the Alexandria database"}, "ground_state": {"method": "r²SCAN", "program": "our DFT code", "energy_above_hull_meV_per_atom": 11, "magnetic_order": "none"}, "notes_on_the_results": {"notes": ["By Löwdin's projections in our DFT code, Au's d orbitals hold 9.78 electrons, and dxy + dx²−y² − (dxz + dyz)/2 − dz² is −0.01, with z along the axis of Vzz. These counts move charge from anions to cations, so they compare only between sites with like neighbours, and to about 0.03 electron. A positive imbalance makes Vzz more positive, but uneven p orbitals, which aren't counted, often outweigh it.", "The gradient at Pd1, Pd2 and Pd3 is what is left of large parts that cancel. In our repeats of gradients over 0.3 × 10²¹ V/m² that passed our other checks, our DFT code's and VASP's sizes differed by over a quarter at 3 of 36 sites of Pd.", "The gradient at Au is less sure than the known error says. Those of linear gold(I) were 11 to 38% too small, and those of square-planar gold(III) up to 1.9 mm/s off, most of all where the measured one is near zero.", "At Mg1, Mg2, Pd1, Pd2 and Pd3, a coarser mesh of k-points may change the gradient by up to a quarter, or by 0.04 × 10²¹ V/m² where it is small.", "Where the asymmetry is near 1, Vzz's sign and axis say little."]}, "run_times": {"this_property": ["Our DFT code, r²SCAN single point with electric field gradients (8 atoms, 2,940 k-points): 3.4 min on 4 vCPUs (Intel Xeon).", "Our DFT code, r²SCAN single point with electric field gradients on a coarser k-mesh as a check (8 atoms, 1,452 k-points): 50 s on 4 vCPUs (Intel Xeon).", "Our DFT code, r²SCAN single point (8 atoms, 700 k-points): 39 s on 4 vCPUs (AMD EPYC).", "Together these used 19 vCPU-minutes."]}}